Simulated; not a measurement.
{"material": "amorphous SiO₂/largely crystalline HfO₂ with an oxide layer of 75% Hg and 25% Ta", "family": "dipole layers between amorphous silica and largely crystalline hafnia", "design": {"dopant": "Hg", "codopant": "Ta", "share": 25}, "added_cations_1e14_per_cm2": {"Hg": 5.44, "Ta": 1.81}, "method": "Learned potentials made this structure. NEP89 quenched the two films, and PET-MAD relaxed them, and then, with every mass set to 25 u, melted the middle of the stack at 5000 K, held it at 3200 K for 4.5 ps, cooled it to 1400 K in 9 ps and then to 100 K, and relaxed it. r²SCAN at 500 eV (PAW, Γ point, dipole correction) then relaxed it for up to 12 steps, towards 0.12 eV/Å. Atoms tagged 0 stayed where the potentials put them, and those tagged 2 moved as one body. The undoped stacks' and crystalline oxides' values were calculated beforehand in the DFT code, with the same PAW files. A threshold shift is the vacuum step of a blank, which is the same stack with a layer of HfO₂, less this stack's.", "check_against_measurements": "This method missed its check: for six elements, differences between mean shifts were 0.32 V off, where 0.25 was allowed and predicting no change gives 0.44. That supports a large change's direction, and not its size. The other quantities are unchecked. No measured shift was compared for Hg.", "limits": "There is no silicon channel, gate metal or fixed charge, and the layer was put at the interface by hand. The potentials have no explicit long-range electrostatics. PET-MAD's energies favour large dipoles more than r²SCAN's do, so it probably exaggerates differences between layers. The slab's free faces can set its gap. The melt's height is fixed by an assumed volume for each oxide, which the added thickness mostly repeats.", "note": "This is one small glass. Its step scatters from glass to glass by 0.6 to 1.2 V, depending on the layer, so only the mean of many is a prediction. A state's shares are as the DFT code divides it among the atoms, and another division would give other shares.", "zero_of_the_shifts": "The blank only adds HfO₂ to HfO₂, which should shift nothing, yet its vacuum step lies 0.26 ± 0.05 V from that of the stack with no layer, for an unknown cause. So the zero of these shifts is unsure by about that much, and those from the blank were mostly more negative than the measured ones.", "r2SCAN": {"vacuum_step_hafnia_less_silica_eV": -1.066, "slab_gap_eV": 2.69, "highest_filled_state_shares": {"O": 0.95, "Si": 0.0, "Hf": 0.04, "Hg": 0.0, "Ta": 0.0}, "lowest_empty_state_shares": {"O": 0.51, "Si": 0.01, "Hf": 0.05, "Hg": 0.39, "Ta": 0.03}, "threshold_shift_V": -0.83, "largest_force_left_eV_per_angstrom": 0.104, "dopants": {"Hg": {"effective_coordination_number": 2.06, "oxygen_bond_angstrom": 2.024, "share_of_its_oxygens_on_Si": 0.3, "share_of_its_oxygens_on_Hf": 0.4}, "Ta": {"effective_coordination_number": 5.7, "oxygen_bond_angstrom": 1.985, "share_of_its_oxygens_on_Si": 0.17, "share_of_its_oxygens_on_Hf": 0.67}}, "Si_O_Si_bridges": 45, "oxygens_on_one_Si": 6, "O_O_bonds": 0}, "structure_from_the_learned_potentials": {"cell_angstrom": [10.5, 10.5, 29.0], "elements": "O O O O Si Si O Si Si Si Si O O Si O O O O Si O O O Si O O O Si Si O Si Si Si Si O O O O Si O O O Si O Si O O O O Si O O O O O O Si Si O Si O O O O O Si O O O O Si O O Hf O O O O O O O O O O O O O O Hf O Hf O Hf O O Hf O O O O O Hf Hf O Hf O O O O O Hf O Hf Hf Hf O Hf O Hf O Hf O O O O O O Hf Hf Hf O Hf O O O Hf Hf Hf O O O O Hf Hf O O O Hg Hg O O O Hg O Ta O O O O Hg Hg Ta Hg O", "tags": "1110011010111111010010010010010001010111011110111000001101001110101001011121111211222112221122121211212122222221122212121212111222121121211211121111111111111111111", "positions_angstrom": [[1.864, 3.496, 10.657], [9.655, 7.369, 11.864], [9.819, 4.578, 14.635], [1.158, 9.436, 7.148], [10.282, 9.322, 7.955], [6.028, 5.718, 12.523], [4.739, 0.973, 14.192], [3.871, 9.848, 6.463], [0.152, 4.497, 13.269], [7.702, 5.45, 6.414], [4.298, 0.025, 9.242], [3.919, 7.527, 10.566], [1.054, 6.118, 10.484], [8.749, 8.609, 12.388], [3.9, 9.462, 12.68], [8.235, 2.195, 12.518], [6.388, 6.367, 6.215], [3.045, 1.549, 12.207], [8.786, 3.986, 8.807], [4.925, 8.612, 6.293], [10.31, 4.329, 9.114], [4.45, 1.598, 8.784], [5.206, 7.167, 6.976], [8.262, 0.552, 10.336], [5.641, 7.363, 8.541], [8.546, 9.056, 5.375], [3.202, 8.748, 11.368], [4.771, 2.083, 7.271], [7.656, 3.997, 5.68], [1.232, 4.698, 9.75], [1.164, 9.407, 5.537], [3.706, 4.853, 7.871], [9.131, 0.048, 5.778], [4.652, 5.117, 9.201], [3.899, 6.18, 6.935], [8.015, 3.596, 10.18], [9.299, 10.493, 7.407], [8.222, 3.636, 11.801], [7.361, 8.996, 11.586], [4.518, 5.189, 12.857], [9.624, 7.906, 7.494], [9.85, 0.193, 10.691], [1.745, 8.208, 11.856], [6.829, 10.358, 10.824], [5.836, 10.027, 9.561], [0.422, 7.996, 5.128], [1.08, 3.108, 13.107], [6.124, 6.323, 11.018], [5.063, 6.577, 9.841], [3.931, 3.467, 7.039], [6.352, 2.299, 7.139], [4.395, 0.877, 6.228], [0.125, 0.099, 5.071], [2.744, 9.601, 5.278], [5.746, 0.694, 11.779], [1.649, 2.322, 11.755], [9.46, 7.758, 5.858], [9.745, 9.876, 12.098], [7.792, 2.586, 6.485], [8.871, 6.288, 5.638], [7.035, 4.447, 12.535], [3.268, 10.097, 10.424], [6.471, 6.774, 13.65], [8.246, 1.367, 5.495], [4.341, 0.559, 12.658], [8.867, 2.793, 7.696], [9.639, 4.411, 12.004], [2.251, 5.004, 8.57], [7.91, 5.144, 8.02], [0.733, 6.921, 11.827], [3.472, 9.816, 8.05], [10.427, 9.681, 9.539], [9.957, 1.067, 16.736], [8.462, 5.905, 20.128], [1.484, 9.468, 23.926], [5.066, 8.328, 15.206], [8.099, 2.205, 16.205], [7.617, 4.336, 17.72], [0.739, 7.834, 18.318], [6.726, 5.97, 23.929], [9.53, 2.818, 18.169], [0.444, 2.722, 16.11], [1.798, 7.717, 22.109], [9.542, 9.473, 23.877], [9.538, 5.977, 23.884], [3.331, 2.37, 20.297], [10.298, 0.012, 15.163], [5.579, 0.72, 23.498], [4.329, 4.227, 21.916], [8.171, 5.973, 22.407], [5.676, 9.527, 19.992], [4.604, 7.69, 19.779], [4.328, 0.72, 21.911], [7.054, 4.222, 22.113], [7.256, 6.205, 18.426], [7.053, 0.721, 22.113], [3.16, 6.089, 20.24], [4.284, 5.98, 23.874], [5.61, 5.762, 19.575], [0.77, 0.505, 18.116], [5.583, 4.221, 23.501], [4.62, 0.828, 19.699], [7.053, 7.722, 22.116], [4.222, 4.178, 19.821], [1.802, 0.72, 22.109], [9.581, 0.721, 21.923], [9.54, 2.471, 23.878], [6.727, 9.472, 23.929], [1.799, 4.224, 22.104], [2.916, 9.469, 22.393], [4.286, 9.472, 23.866], [10.002, 0.861, 19.893], [1.922, 9.442, 18.747], [0.336, 0.719, 23.504], [9.58, 4.224, 21.924], [5.578, 7.721, 23.502], [0.484, 9.543, 20.18], [0.337, 4.22, 23.505], [8.42, 9.441, 20.3], [0.334, 7.718, 23.507], [8.342, 2.441, 20.263], [1.483, 5.966, 23.927], [6.14, 0.74, 18.18], [1.483, 2.473, 23.92], [8.52, 7.815, 18.365], [3.196, 9.496, 20.283], [7.418, 2.362, 18.423], [2.919, 5.971, 22.396], [8.169, 9.472, 22.405], [4.286, 2.472, 23.865], [9.997, 4.127, 19.812], [6.727, 2.471, 23.925], [0.525, 2.532, 20.261], [3.481, 0.288, 18.025], [8.171, 2.471, 22.404], [9.844, 7.746, 19.848], [2.918, 2.473, 22.391], [5.956, 7.807, 18.214], [5.665, 2.802, 19.416], [9.581, 7.718, 21.923], [0.583, 5.923, 20.023], [9.443, 4.157, 16.542], [7.204, 9.46, 18.573], [4.328, 7.72, 21.913], [8.652, 0.509, 18.287], [1.006, 5.88, 13.063], [3.534, 7.046, 15.655], [9.459, 1.201, 13.774], [3.186, 7.722, 18.307], [8.436, 8.503, 13.963], [0.069, 5.119, 17.826], [4.515, 9.919, 16.464], [7.208, 9.371, 16.346], [1.856, 6.104, 18.446], [2.803, 4.414, 18.417], [0.458, 1.35, 11.092], [7.562, 6.49, 16.265], [2.043, 6.045, 16.467], [4.499, 4.135, 14.538], [6.496, 1.593, 15.053], [7.068, 7.88, 15.171], [2.453, 2.894, 16.419], [4.476, 3.092, 16.239]]}, "structure_after_r2SCAN": {"cell_angstrom": [10.5, 10.5, 29.0], "elements": "O O O O Si Si O Si Si Si Si O O Si O O O O Si O O O Si O O O Si Si O Si Si Si Si O O O O Si O O O Si O Si O O O O Si O O O O O O Si Si O Si O O O O O Si O O O O Si O O Hf O O O O O O O O O O O O O O Hf O Hf O Hf O O Hf O O O O O Hf Hf O Hf O O O O O Hf O Hf Hf Hf O Hf O Hf O Hf O O O O O O Hf Hf Hf O Hf O O O Hf Hf Hf O O O O Hf Hf O O O Hg Hg O O O Hg O Ta O O O O Hg Hg Ta Hg O", "tags": "1110011010111111010010010010010001010111011110111000001101001110101001011121111211222112221122121211212122222221122212121212111222121121211211121111111111111111111", "positions_angstrom": [[1.861, 3.464, 10.636], [9.68, 7.343, 11.874], [9.767, 4.546, 14.595], [1.158, 9.436, 7.148], [10.282, 9.322, 7.955], [6.073, 5.674, 12.444], [4.69, 0.96, 14.186], [3.871, 9.848, 6.463], [0.146, 4.463, 13.263], [7.702, 5.45, 6.414], [4.307, 0.019, 9.24], [3.975, 7.494, 10.603], [1.073, 6.086, 10.506], [8.761, 8.58, 12.385], [3.917, 9.44, 12.685], [8.264, 2.14, 12.466], [6.388, 6.367, 6.215], [3.051, 1.528, 12.181], [8.786, 3.986, 8.807], [4.925, 8.612, 6.293], [10.309, 4.333, 9.11], [4.45, 1.598, 8.784], [5.206, 7.167, 6.976], [8.272, 0.512, 10.33], [5.641, 7.363, 8.541], [8.546, 9.056, 5.375], [3.233, 8.715, 11.378], [4.771, 2.083, 7.271], [7.656, 3.997, 5.68], [1.235, 4.681, 9.748], [1.164, 9.407, 5.537], [3.706, 4.853, 7.871], [9.131, 0.048, 5.778], [4.666, 5.108, 9.19], [3.899, 6.18, 6.935], [8.015, 3.567, 10.164], [9.299, 10.493, 7.407], [8.243, 3.59, 11.779], [7.375, 8.967, 11.58], [4.538, 5.165, 12.645], [9.624, 7.906, 7.494], [9.858, 0.166, 10.697], [1.778, 8.169, 11.864], [6.838, 10.332, 10.824], [5.843, 10.022, 9.557], [0.422, 7.996, 5.128], [1.104, 3.098, 13.1], [6.227, 6.303, 10.954], [5.1, 6.558, 9.837], [3.931, 3.467, 7.039], [6.352, 2.299, 7.139], [4.395, 0.877, 6.228], [0.125, 0.099, 5.071], [2.744, 9.601, 5.278], [5.761, 0.659, 11.79], [1.653, 2.301, 11.748], [9.46, 7.758, 5.858], [9.756, 9.847, 12.101], [7.792, 2.586, 6.485], [8.871, 6.288, 5.638], [7.054, 4.387, 12.518], [3.29, 10.06, 10.423], [6.486, 6.684, 13.623], [8.246, 1.367, 5.495], [4.342, 0.54, 12.652], [8.867, 2.793, 7.696], [9.66, 4.365, 11.976], [2.251, 5.004, 8.57], [7.91, 5.144, 8.02], [0.756, 6.893, 11.846], [3.472, 9.816, 8.05], [10.435, 9.659, 9.541], [9.931, 1.076, 16.746], [8.389, 5.789, 20.112], [1.416, 9.352, 23.902], [5.072, 8.124, 15.236], [8.006, 2.139, 16.185], [7.465, 4.248, 17.69], [0.682, 7.731, 18.308], [6.658, 5.854, 23.904], [9.417, 2.796, 18.114], [0.356, 2.755, 16.114], [1.73, 7.602, 22.085], [9.474, 9.357, 23.852], [9.47, 5.861, 23.859], [3.267, 2.249, 20.264], [10.315, 0.054, 15.154], [5.511, 0.604, 23.473], [4.261, 4.111, 21.892], [8.103, 5.857, 22.383], [5.622, 9.42, 19.956], [4.535, 7.593, 19.751], [4.26, 0.604, 21.887], [6.986, 4.106, 22.089], [7.185, 6.09, 18.441], [6.985, 0.605, 22.088], [3.075, 5.993, 20.202], [4.216, 5.864, 23.85], [5.525, 5.662, 19.569], [0.713, 0.429, 18.109], [5.514, 4.106, 23.476], [4.553, 0.718, 19.664], [6.984, 7.606, 22.091], [4.141, 4.059, 19.797], [1.734, 0.604, 22.085], [9.513, 0.605, 21.898], [9.472, 2.355, 23.854], [6.659, 9.356, 23.905], [1.731, 4.108, 22.079], [2.848, 9.353, 22.369], [4.217, 9.356, 23.842], [9.922, 0.729, 19.884], [1.85, 9.347, 18.719], [0.268, 0.604, 23.48], [9.512, 4.108, 21.9], [5.51, 7.605, 23.477], [0.432, 9.428, 20.163], [0.269, 4.104, 23.48], [8.377, 9.354, 20.268], [0.266, 7.602, 23.483], [8.272, 2.325, 20.229], [1.415, 5.85, 23.903], [6.075, 0.639, 18.15], [1.415, 2.357, 23.896], [8.458, 7.707, 18.361], [3.133, 9.378, 20.246], [7.335, 2.276, 18.394], [2.851, 5.855, 22.371], [8.101, 9.356, 22.381], [4.218, 2.356, 23.841], [9.932, 4.012, 19.798], [6.659, 2.355, 23.9], [0.44, 2.411, 20.22], [3.432, 0.14, 17.98], [8.103, 2.355, 22.379], [9.79, 7.637, 19.828], [2.85, 2.357, 22.367], [5.9, 7.692, 18.186], [5.581, 2.706, 19.376], [9.513, 7.602, 21.899], [0.522, 5.809, 20.024], [9.315, 4.182, 16.508], [7.16, 9.363, 18.548], [4.26, 7.604, 21.889], [8.597, 0.433, 18.252], [1.011, 5.844, 13.08], [3.525, 6.866, 15.694], [9.425, 1.184, 13.779], [3.126, 7.6, 18.265], [8.433, 8.462, 13.957], [-0.044, 5.082, 17.813], [4.473, 9.675, 16.497], [7.174, 9.227, 16.334], [1.79, 5.99, 18.445], [2.703, 4.291, 18.404], [0.464, 1.325, 11.095], [7.688, 6.35, 16.228], [1.977, 5.904, 16.446], [4.441, 4.146, 14.346], [6.41, 1.535, 15.075], [7.111, 7.744, 15.171], [2.359, 2.999, 16.231], [4.37, 3.224, 16.102]]}, "run_times": ["melt and quench of 2 cells with the learned potential PET-MAD, 64 runs (163 atoms): 2,090 to 4,747 s each on 4 vCPUs (AMD EPYC, Intel Xeon).", "r²SCAN relaxation, 121 runs (163 atoms): 178 to 1,068 s each on 16 vCPUs (AMD EPYC, Intel Xeon).", "HSE06 single point, 3 runs (163 atoms): 569 to 988 s each on 16 vCPUs (AMD EPYC, Intel Xeon)."]}